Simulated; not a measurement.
{"formula": "BaGa2O4", "space_group": "Ama2", "property": "effective masses", "method": {"name": "r²SCAN without spin–orbit coupling or phonons, as the bare bands' conductivity masses, averaged over each edge's carriers at 300 K", "program": "The DFT code and BoltzTraP2 26.3.1", "known_error": "We have no test on bands as narrow as its holes', whose masses depend strongly on the functional, and whose real carriers often hop as small polarons, while in our tests the electrons' masses of 12 semiconductors were 8% off HSE06's."}, "notes": ["A carrier's mass is the harmonic mean over directions.", "The distance to the next band is the least at one k-point, among the states within 0.1 eV of the edge.", "The remaining notes are on the crystal's structure and ground state.", "The gap in r²SCAN is typically 20 to 30% too narrow, by our tests."], "structure": {"cell": {"a": 8.887, "b": 9.323, "c": 5.334}, "sites": [["Ba", "4b", 0.25, 0.0035, 0], ["Ga", "8c", 0.053, 0.3276, 0.0229], ["O", "4a", 0, 0, 0.6642], ["O", "4b", 0.25, 0.3007, 0.1188], ["O", "8c", 0.0398, 0.3248, 0.6795]], "relaxed_in": "r²SCAN", "starting_structure": "a calculated one from the Open Quantum Materials Database"}, "values": {"electron_mass_mₑ": 0.4, "electron_masses_by_direction_mₑ": {"along c": 0.36, "along b": 0.41, "along a": 0.43}, "electron_density_of_states_mass_mₑ": 0.39, "effective_density_of_conduction_states_at_300_K_per_cm3": 6.1e+18, "conduction_bottom_at": "Γ", "distance_to_the_next_conduction_band_eV": 1.79, "hole_mass_mₑ": 3.1, "hole_masses_by_direction_mₑ": {"along a": 1.8, "along b": 3.1, "along c": 8.9}, "hole_density_of_states_mass_mₑ": 4.4, "effective_density_of_valence_states_at_300_K_per_cm3": 2.3e+20, "valence_top_at": "Γ", "distance_to_the_next_valence_band_eV": 0.0}, "ground_state": {"method": "r²SCAN", "program": "dft", "energy_above_hull_meV_per_atom": 11, "magnetic_order": "none"}, "notes_on_the_results": {"notes": ["The remaining notes are on the crystal's structure and ground state.", "The crystal lies 11 meV per atom above another structure of this formula, one built by analogy with a form of BaFe₂O₄, in space group Cmc2_1."]}, "run_times": {"this_property": ["r²SCAN single point with band energies (14 atoms, 48 k-points, bands at 55 k-points): 21 s on 4 vCPUs (AMD EPYC).", "r²SCAN single point with band energies, 5 runs (14 atoms, 48 k-points): from 8 s (bands at 78 k-points) to 23 s (bands at 320 k-points) on 16 vCPUs (AMD EPYC), summing to 88 s.", "BoltzTraP2, band interpolation and Boltzmann transport (14 atoms, 9 bands, 567 irreducible k-points): 24 s on 4 vCPUs (Intel Xeon).", "Together these used 26 vCPU-minutes."]}}